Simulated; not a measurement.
{"material": "VSb₂ on GaAs(001)", "family": "metallic compounds on III–V and II–VI semiconductors", "design": {"semiconductor": "GaAs", "face": "(001)", "contact": "VSb2"}, "name": "VSb₂ on GaAs(001)", "semiconductor": "GaAs", "semiconductor_face": "(001)", "contact": "VSb2", "contact_structure": "relaxed from COD 8100157", "contact_space_group": "I4/mcm", "spin": "none, so any magnetic order is left out", "terminating_element": null, "segregated_element": null, "method": "Periodic cells of alternating semiconductor and contact, each with two interfaces and its own orientation of the contact, which takes the strain. The learned potential PET-MAD chose each cell's endings and arrangement. Our DFT code then relaxed all but the semiconductor's middle in r²SCAN (PAW, 480 eV). A barrier joins r²SCAN's Fermi level to the bulk's HSE06 band edges through the electrostatic potential in that middle, with spin–orbit coupling in the valence edge. It and the interface energy are means of the cell's two interfaces. The interface energy is against the bulk semiconductor and the strained contact, whose strain energy is the learned potential's, at the chemical potentials given, which are in the middle of any range that is left free, and against the pure element for any added atoms. That with no reservoir has each cell at the potentials that favour it least, of those that the two crystals allow. A relaxation has settled once its forces are under 0.12 eV/Å and the next step promises under 0.03 eV, or once they are under 0.35 eV/Å and two steps have gained under 0.03 eV.", "check_against_measurements": {"summary": "This method failed its comparison with measurements on such contacts. Against 47 published barriers of cleanly laid contacts on III–V crystals, nearly all pure metals and two on an antimony-covered face, it was 0.30 eV off (root mean square), and 0.19 eV too low on average. The difference between two contacts on one crystal was 0.22 eV off, which is worse than the 0.17 eV of predicting none, though the difference between two semiconductors under one metal did beat that. These compounds, the ordered alloys and interface energies are unchecked. So these values are this method's, and aren't known to be a real contact's.", "properties": {}}, "notes": ["arsenic's chemical potential is against its layers as r²SCAN relaxed them, which lie much further apart than in grey arsenic", "every interface is clean and at 0 K; the search lets the outer 3 to 4 Å of each crystal mix, which for a reactive metal can take up most or all of the contact, as that may be only 11 Å thick", "the search is short and can miss the lowest arrangement, and the barriers have no image lowering or band bending", "the k-mesh is shifted to leave out the zone's centre, so states at a band's very edge aren't sampled; a negative barrier means that the Fermi level lies in the band, and its size is rough", "VASP supplied the band edges' small steps from the k-mesh to the true extrema, and the spin–orbit shift"], "electron_barrier_eV": 0.84, "hole_barrier_eV": 0.38, "hse06_band_gap_eV": 1.23, "interface_energy_J_per_m2": 0.82, "interface_energy_with_no_reservoir_J_per_m2": 1.0, "values_are": "means over the cells", "cells_without_a_result": 0, "barrier_standard_error_eV": 0.21, "barrier_standard_error_is": "from these cells' scatter", "chemical_potentials_against_the_elements_eV": {"Ga": -0.45, "As": -0.45, "V": -0.09, "Sb": -0.04}, "cells": [{"contact_face": "(001)", "contact_strains_percent": [-3.5, -3.5], "area_angstrom2": 80.4, "formula": "As35Ga40Sb40V16", "electron_barrier_eV": 1.05, "hole_barrier_eV": 0.18, "interface_energy_J_per_m2": 0.83, "k_mesh": [4, 4, 1], "largest_force_eV_per_angstrom": 0.109, "relaxation_settled": true, "thickest_mixed_layer_angstrom": 0.0, "contact_atoms": 56, "contact_atoms_over_3.6_angstrom_from_the_semiconductors": 42, "structure_from_the_learned_potential": {"lattice_angstrom": [[4.01, 8.019, 0.0], [-8.019, 4.01, 0.0], [3.544, -0.455, 36.331]], "species": ["Sb", "Sb", "Sb", "Sb", "Sb", "Sb", "Sb", "Sb", "V", "V", "V", "V", "Sb", "Sb", "Sb", "Sb", "Sb", "Sb", "Sb", "Sb", "Ga", "Ga", "Ga", "Ga", "Ga", "As", "As", "As", "As", "As", "Ga", "Ga", "Ga", "Ga", "Ga", "As", "As", "As", "As", "As", "Ga", "Ga", "Ga", "Ga", "Ga", "As", "As", "As", "As", "As", "Ga", "Ga", "Ga", "Ga", "Ga", "As", "As", "As", "As", "As", "Ga", "Ga", "Ga", "Ga", "Ga", "As", "As", "As", "As", "As", "Ga", "Ga", "Ga", "Ga", "Ga", "As", "As", "As", "As", "As", "Ga", "Ga", "Ga", "Ga", "Ga", "As", "As", "As", "As", "As", "Ga", "Ga", "Ga", "Ga", "Ga", "Sb", "Sb", "Sb", "Sb", "Sb", "Sb", "Sb", "Sb", "V", "V", "V", "V", "Sb", "Sb", "Sb", "Sb", "Sb", "Sb", "Sb", "Sb", "V", "V", "V", "V", "Sb", "Sb", "Sb", "Sb", "Sb", "Sb", "Sb", "Sb", "V", "V", "V", "V"], "cartesian_positions_angstrom": [[-0.396, 2.72, -15.276], [-3.63, 6.208, -15.267], [2.268, 4.86, -15.257], [-6.283, 4.08, -15.253], [-3.768, 2.827, -15.233], [-0.263, 6.108, -15.228], [-2.368, 8.731, -15.231], [2.371, 8.214, -15.218], [-6.02, 6.463, -14.021], [-2.042, 4.465, -13.912], [-4.0, 10.494, -13.884], [-0.006, 8.466, -13.834], [0.325, 4.112, -12.492], [-4.36, 8.131, -12.422], [1.689, 6.719, -12.33], [-1.797, 6.774, -12.317], [-2.304, 2.114, -12.307], [-1.692, 10.198, -12.295], [-4.458, 4.825, -12.287], [0.343, 0.944, -12.233], [-6.005, 5.71, -10.082], [-1.261, 6.111, -9.758], [1.235, 6.097, -9.734], [-2.811, 2.042, -9.688], [-1.298, 9.978, -9.655], [-6.027, 7.921, -8.766], [-2.006, 4.062, -8.572], [1.975, 8.06, -8.464], [-1.968, 8.012, -8.427], [-5.994, 3.947, -8.423], [0.029, 3.92, -7.187], [-4.079, 8.013, -7.186], [-3.964, 4.099, -7.061], [3.988, 8.005, -7.073], [0.014, 8.019, -6.979], [-3.998, 2.053, -5.648], [-4.016, 6.075, -5.658], [-4.032, 9.992, -5.696], [0.004, 1.992, -5.669], [0.013, 5.942, -5.683], [2.005, 6.015, -4.253], [-2.005, 2.005, -4.253], [-2.005, 6.015, -4.253], [-2.005, 10.024, -4.253], [-6.015, 6.015, -4.253], [2.005, 8.019, -2.835], [-2.005, 4.01, -2.835], [-2.005, 8.019, -2.835], [-6.015, 4.01, -2.835], [2.005, 4.01, -2.835], [-4.01, 8.019, -1.418], [4.01, 8.019, -1.418], [0.0, 4.01, -1.418], [0.0, 8.019, -1.418], [-4.01, 4.01, -1.418], [-4.01, 10.024, 0.0], [0.0, 2.005, 0.0], [0.0, 6.015, 0.0], [-4.01, 2.005, 0.0], [-4.01, 6.015, 0.0], [-2.005, 6.015, 1.418], [-2.005, 10.024, 1.418], [-6.015, 6.015, 1.418], [2.005, 6.015, 1.418], [-2.005, 2.005, 1.418], [-2.005, 8.019, 2.835], [-6.015, 4.01, 2.835], [2.005, 4.01, 2.835], [2.005, 8.019, 2.835], [-2.005, 4.01, 2.835], [0.0, 4.01, 4.253], [0.0, 8.019, 4.253], [-4.01, 4.01, 4.253], [-4.01, 8.019, 4.253], [0.0, 0.0, 4.253], [0.068, 6.027, 5.683], [-3.982, 1.982, 5.696], [-4.063, 6.025, 5.648], [-4.0, 10.027, 5.668], [-0.065, 1.997, 5.657], [-2.009, 6.032, 6.978], [-1.994, 10.006, 7.074], [-6.11, 6.061, 7.062], [-2.004, 1.94, 7.186], [2.092, 6.044, 7.186], [-5.959, 4.029, 8.425], [-2.004, 4.048, 8.427], [-2.055, 7.99, 8.464], [1.943, 4.008, 8.572], [2.094, 8.008, 8.762], [-3.97, 4.722, 9.657], [-4.056, 7.218, 9.689], [-0.092, 7.258, 9.731], [-0.105, 4.761, 9.761], [-7.725, 4.028, 10.081], [-2.944, 10.368, 12.233], [-6.829, 5.571, 12.286], [-4.19, 4.321, 12.297], [-4.118, 7.718, 12.308], [-0.756, 4.219, 12.321], [-0.702, 7.707, 12.326], [-2.113, 1.649, 12.422], [1.897, 6.343, 12.491], [-2.454, 6.01, 13.836], [-0.474, 10.032, 13.889], [1.546, 3.97, 13.916], [3.561, 8.018, 14.022], [-2.206, 8.387, 15.22], [-2.718, 3.647, 15.227], [-0.095, 5.751, 15.228], [-4.833, 6.257, 15.23], [1.153, 8.283, 15.256], [-6.086, 3.741, 15.252], [-4.727, 9.631, 15.267], [-0.199, 2.386, 15.274], [-2.471, 6.02, 16.722], [3.544, 8.016, 16.752], [1.548, 4.014, 16.744], [-0.46, 10.028, 16.742], [-6.738, 5.646, 18.161], [-0.726, 7.653, 18.154], [-0.835, 4.278, 18.155], [-2.838, 10.291, 18.166], [1.804, 6.392, 18.183], [-4.21, 4.384, 18.162], [-4.099, 7.763, 18.156], [-2.098, 1.744, 18.172], [1.54, 4.007, 19.589], [-0.465, 10.025, 19.591], [-2.471, 6.021, 19.58], [3.552, 8.027, 19.612]]}, "structure_relaxed_in_r2scan": {"lattice_angstrom": [[4.01, 8.019, 0.0], [-8.019, 4.01, 0.0], [3.538, -0.471, 36.269]], "species": ["Sb", "Sb", "Sb", "Sb", "Sb", "Sb", "Sb", "Sb", "V", "V", "V", "V", "Sb", "Sb", "Sb", "Sb", "Sb", "Sb", "Sb", "Sb", "Ga", "Ga", "Ga", "Ga", "Ga", "As", "As", "As", "As", "As", "Ga", "Ga", "Ga", "Ga", "Ga", "As", "As", "As", "As", "As", "Ga", "Ga", "Ga", "Ga", "Ga", "As", "As", "As", "As", "As", "Ga", "Ga", "Ga", "Ga", "Ga", "As", "As", "As", "As", "As", "Ga", "Ga", "Ga", "Ga", "Ga", "As", "As", "As", "As", "As", "Ga", "Ga", "Ga", "Ga", "Ga", "As", "As", "As", "As", "As", "Ga", "Ga", "Ga", "Ga", "Ga", "As", "As", "As", "As", "As", "Ga", "Ga", "Ga", "Ga", "Ga", "Sb", "Sb", "Sb", "Sb", "Sb", "Sb", "Sb", "Sb", "V", "V", "V", "V", "Sb", "Sb", "Sb", "Sb", "Sb", "Sb", "Sb", "Sb", "V", "V", "V", "V", "Sb", "Sb", "Sb", "Sb", "Sb", "Sb", "Sb", "Sb", "V", "V", "V", "V"], "cartesian_positions_angstrom": [[-0.401, 2.722, -15.294], [-3.64, 6.232, -15.273], [2.245, 4.864, -15.264], [-6.278, 4.101, -15.259], [-3.775, 2.849, -15.247], [-0.27, 6.119, -15.234], [-2.381, 8.745, -15.235], [2.368, 8.241, -15.231], [-6.02, 6.457, -14.007], [-2.06, 4.481, -13.934], [-3.999, 10.533, -13.908], [-0.009, 8.494, -13.864], [0.327, 4.152, -12.58], [-4.331, 8.152, -12.519], [1.691, 6.77, -12.334], [-1.769, 6.783, -12.326], [-2.3, 2.13, -12.297], [-1.688, 10.231, -12.277], [-4.45, 4.845, -12.272], [0.348, 0.948, -12.239], [-6.013, 5.695, -10.046], [-1.254, 6.089, -9.738], [1.239, 6.076, -9.724], [-2.817, 2.031, -9.67], [-1.285, 9.982, -9.634], [-6.021, 7.909, -8.745], [-2.021, 4.057, -8.549], [1.989, 8.047, -8.465], [-1.985, 8.005, -8.429], [-6.008, 3.938, -8.396], [0.018, 3.913, -7.175], [-4.071, 8.009, -7.171], [-3.972, 4.098, -7.042], [3.981, 7.994, -7.053], [0.014, 8.015, -6.98], [-4.0, 2.05, -5.649], [-4.02, 6.076, -5.65], [-4.031, 9.986, -5.687], [0.004, 1.985, -5.666], [0.014, 5.938, -5.685], [2.005, 6.015, -4.253], [-2.005, 2.005, -4.253], [-2.005, 6.015, -4.253], [-2.005, 10.024, -4.253], [-6.015, 6.015, -4.253], [2.005, 8.019, -2.835], [-2.005, 4.01, -2.835], [-2.005, 8.019, -2.835], [-6.015, 4.01, -2.835], [2.005, 4.01, -2.835], [-4.01, 8.019, -1.418], [4.01, 8.019, -1.418], [0.0, 4.01, -1.418], [0.0, 8.019, -1.418], [-4.01, 4.01, -1.418], [-4.01, 10.024, 0.0], [0.0, 2.005, 0.0], [0.0, 6.015, 0.0], [-4.01, 2.005, 0.0], [-4.01, 6.015, 0.0], [-2.005, 6.015, 1.418], [-2.005, 10.024, 1.418], [-6.015, 6.015, 1.418], [2.005, 6.015, 1.418], [-2.005, 2.005, 1.418], [-2.005, 8.019, 2.835], [-6.015, 4.01, 2.835], [2.005, 4.01, 2.835], [2.005, 8.019, 2.835], [-2.005, 4.01, 2.835], [0.0, 4.01, 4.253], [0.0, 8.019, 4.253], [-4.01, 4.01, 4.253], [-4.01, 8.019, 4.253], [0.0, 0.0, 4.253], [0.075, 6.03, 5.686], [-3.972, 1.984, 5.69], [-4.056, 6.024, 5.651], [-3.991, 10.029, 5.668], [-0.063, 1.995, 5.652], [-2.002, 6.031, 6.983], [-1.981, 9.999, 7.056], [-6.105, 6.054, 7.045], [-1.995, 1.946, 7.176], [2.1, 6.033, 7.178], [-5.944, 4.019, 8.403], [-1.992, 4.033, 8.434], [-2.036, 8.007, 8.468], [1.953, 3.995, 8.553], [2.113, 8.012, 8.751], [-3.969, 4.735, 9.64], [-4.04, 7.212, 9.675], [-0.066, 7.26, 9.729], [-0.078, 4.765, 9.745], [-7.7, 4.015, 10.056], [-2.95, 10.377, 12.244], [-6.848, 5.58, 12.289], [-4.213, 4.33, 12.286], [-4.133, 7.727, 12.303], [-0.766, 4.248, 12.336], [-0.753, 7.71, 12.341], [-2.134, 1.692, 12.525], [1.865, 6.338, 12.605], [-2.475, 6.009, 13.873], [-0.505, 10.039, 13.92], [1.537, 3.955, 13.951], [3.571, 8.017, 14.014], [-2.219, 8.386, 15.237], [-2.725, 3.638, 15.253], [-0.098, 5.744, 15.25], [-4.846, 6.25, 15.262], [1.158, 8.261, 15.268], [-6.101, 3.749, 15.275], [-4.72, 9.63, 15.306], [-0.214, 2.38, 15.289], [-2.475, 6.025, 16.681], [3.532, 8.01, 16.713], [1.549, 4.02, 16.7], [-0.46, 10.018, 16.671], [-6.735, 5.642, 18.141], [-0.721, 7.653, 18.118], [-0.848, 4.266, 18.128], [-2.844, 10.277, 18.158], [1.788, 6.397, 18.178], [-4.225, 4.381, 18.132], [-4.101, 7.773, 18.126], [-2.106, 1.752, 18.158], [1.534, 4.003, 19.585], [-0.477, 10.02, 19.612], [-2.486, 6.026, 19.575], [3.545, 8.029, 19.601]]}}, {"contact_face": "(110)", "contact_strains_percent": [5.2, -1.6], "area_angstrom2": 80.4, "formula": "As38Ga40Sb37V18", "electron_barrier_eV": 0.64, "hole_barrier_eV": 0.59, "interface_energy_J_per_m2": 0.8, "rough_electron_barriers_at_the_semiconductors_upper_and_lower_faces_from_the_field_in_its_middle_eV": [0.77, 0.51], "k_mesh": [6, 2, 1], "largest_force_eV_per_angstrom": 0.065, "relaxation_settled": true, "thickest_mixed_layer_angstrom": 0.2, "contact_atoms": 55, "contact_atoms_over_3.6_angstrom_from_the_semiconductors": 36, "structure_from_the_learned_potential": {"lattice_angstrom": [[4.01, 4.01, 0.0], [-12.029, 8.019, 0.0], [-3.154, 2.527, 37.021]], "species": ["Sb", "Sb", "Sb", "Sb", "Sb", "Sb", "Sb", "Sb", "Sb", "V", "V", "V", "V", "V", "V", "Sb", "Sb", "Sb", "As", "As", "As", "Ga", "Sb", "Ga", "Ga", "Ga", "Ga", "As", "As", "As", "As", "As", "Ga", "Ga", "Ga", "Ga", "Ga", "As", "As", "As", "As", "As", "Ga", "Ga", "Ga", "Ga", "Ga", "As", "As", "As", "As", "As", "Ga", "Ga", "Ga", "Ga", "Ga", "As", "As", "As", "As", "As", "Ga", "Ga", "Ga", "Ga", "Ga", "As", "As", "As", "As", "As", "Ga", "Ga", "Ga", "Ga", "Ga", "As", "As", "As", "As", "As", "Ga", "Ga", "Ga", "Ga", "Ga", "As", "As", "As", "As", "As", "Ga", "Ga", "Ga", "Ga", "Ga", "Sb", "Sb", "Sb", "Sb", "Sb", "Sb", "Sb", "Sb", "Sb", "V", "V", "V", "V", "V", "V", "Sb", "Sb", "Sb", "Sb", "Sb", "Sb", "Sb", "Sb", "Sb", "Sb", "Sb", "Sb", "V", "V", "V", "V", "V", "V", "Sb", "Sb", "Sb"], "cartesian_positions_angstrom": [[-0.326, 4.04, -15.766], [-3.223, 3.354, -15.695], [-9.91, 9.909, -15.629], [-4.554, 8.669, -15.558], [-7.006, 10.775, -15.54], [-5.614, 5.456, -15.519], [-2.416, 6.46, -14.115], [-1.199, 0.978, -14.112], [-7.82, 7.707, -14.06], [0.218, 5.689, -13.632], [0.868, 2.982, -13.489], [-5.104, 7.136, -13.282], [-10.58, 8.447, -13.246], [-5.833, 9.631, -13.225], [-4.316, 4.252, -13.218], [-1.511, 3.927, -12.511], [-6.994, 5.098, -12.189], [-8.583, 10.469, -12.178], [0.297, 1.803, -11.356], [-0.113, 6.4, -11.351], [-4.104, 5.921, -11.299], [-6.468, 8.306, -11.143], [-9.181, 7.289, -11.127], [-1.96, 2.088, -10.078], [-2.059, 6.023, -9.895], [2.111, 2.22, -9.765], [-5.97, 5.743, -9.714], [-6.062, 7.958, -8.655], [-10.002, 8.073, -8.608], [-1.978, 4.001, -8.534], [2.006, 4.208, -8.484], [-2.023, 7.851, -8.324], [-8.022, 8.004, -7.172], [-12.012, 8.042, -7.112], [-4.099, 8.005, -7.087], [-0.003, 4.038, -7.076], [-3.954, 3.973, -7.041], [0.022, 2.018, -5.682], [-8.038, 6.022, -5.698], [-8.011, 10.014, -5.719], [0.009, 6.002, -5.636], [-4.028, 6.0, -5.668], [-6.015, 10.024, -4.253], [-2.005, 6.015, -4.253], [-6.015, 6.015, -4.253], [2.005, 2.005, -4.253], [-2.005, 2.005, -4.253], [-10.024, 8.019, -2.835], [-6.015, 4.01, -2.835], [-6.015, 8.019, -2.835], [2.005, 4.01, -2.835], [-2.005, 4.01, -2.835], [-4.01, 8.019, -1.418], [0.0, 4.01, -1.418], [-4.01, 4.01, -1.418], [-8.019, 8.019, -1.418], [0.0, 0.0, -1.418], [-8.019, 6.015, 0.0], [0.0, 6.015, 0.0], [-4.01, 6.015, 0.0], [-8.019, 10.024, 0.0], [0.0, 2.005, 0.0], [-2.005, 6.015, 1.418], [2.005, 2.005, 1.418], [-2.005, 2.005, 1.418], [-6.015, 6.015, 1.418], [-6.015, 10.024, 1.418], [-2.005, 8.019, 2.835], [2.005, 4.01, 2.835], [-2.005, 4.01, 2.835], [-6.015, 8.019, 2.835], [-10.024, 8.019, 2.835], [0.0, 4.01, 4.253], [-8.019, 8.019, 4.253], [0.0, 0.0, 4.253], [-4.01, 4.01, 4.253], [-4.01, 8.019, 4.253], [0.025, 6.012, 5.688], [-8.026, 10.016, 5.73], [-0.006, 1.998, 5.624], [-4.06, 6.026, 5.65], [-7.99, 6.017, 5.676], [-2.056, 6.03, 7.004], [-1.926, 1.986, 7.101], [1.907, 2.019, 7.107], [-5.949, 9.989, 7.111], [-6.016, 6.054, 7.148], [-1.982, 4.048, 8.426], [-10.054, 7.998, 8.5], [-6.001, 3.993, 8.474], [1.944, 4.013, 8.598], [-5.95, 8.026, 8.668], [-8.049, 11.2, 9.679], [-0.08, 4.997, 9.708], [-8.068, 8.717, 9.742], [-3.961, 3.542, 9.769], [-3.858, 7.894, 10.058], [-3.821, 5.617, 11.624], [-6.76, 5.451, 12.136], [-0.997, 4.271, 12.238], [-1.97, 1.383, 12.272], [-8.712, 7.944, 12.281], [-7.621, 11.366, 12.352], [-5.613, 8.692, 13.428], [1.222, 2.302, 13.505], [-4.407, 3.26, 13.515], [-2.361, 5.44, 14.392], [-8.19, 9.591, 14.462], [-7.642, 6.807, 14.53], [-1.564, 2.856, 14.582], [-2.973, 8.192, 14.545], [3.185, 4.298, 14.61], [-4.96, 6.19, 15.169], [-10.217, 7.579, 15.351], [0.456, 4.839, 15.346], [-4.154, 9.28, 16.792], [-2.834, 3.948, 16.774], [2.602, 2.625, 16.821], [-7.045, 8.498, 16.781], [-1.729, 7.093, 16.749], [-0.334, 1.827, 16.867], [-4.954, 6.186, 18.151], [0.448, 4.887, 18.275], [-10.246, 7.571, 18.286], [-7.598, 6.912, 19.078], [-2.256, 5.515, 19.022], [3.113, 4.216, 19.154], [-2.933, 8.209, 19.058], [-1.584, 2.867, 19.138], [-8.244, 9.567, 19.151], [-5.578, 8.93, 19.958], [-4.289, 3.513, 19.94], [1.123, 2.209, 20.011]]}, "structure_relaxed_in_r2scan": {"lattice_angstrom": [[4.01, 4.01, 0.0], [-12.029, 8.019, 0.0], [-3.137, 2.454, 36.918]], "species": ["Sb", "Sb", "Sb", "Sb", "Sb", "Sb", "Sb", "Sb", "Sb", "V", "V", "V", "V", "V", "V", "Sb", "Sb", "Sb", "As", "As", "As", "Ga", "Sb", "Ga", "Ga", "Ga", "Ga", "As", "As", "As", "As", "As", "Ga", "Ga", "Ga", "Ga", "Ga", "As", "As", "As", "As", "As", "Ga", "Ga", "Ga", "Ga", "Ga", "As", "As", "As", "As", "As", "Ga", "Ga", "Ga", "Ga", "Ga", "As", "As", "As", "As", "As", "Ga", "Ga", "Ga", "Ga", "Ga", "As", "As", "As", "As", "As", "Ga", "Ga", "Ga", "Ga", "Ga", "As", "As", "As", "As", "As", "Ga", "Ga", "Ga", "Ga", "Ga", "As", "As", "As", "As", "As", "Ga", "Ga", "Ga", "Ga", "Ga", "Sb", "Sb", "Sb", "Sb", "Sb", "Sb", "Sb", "Sb", "Sb", "V", "V", "V", "V", "V", "V", "Sb", "Sb", "Sb", "Sb", "Sb", "Sb", "Sb", "Sb", "Sb", "Sb", "Sb", "Sb", "V", "V", "V", "V", "V", "V", "Sb", "Sb", "Sb"], "cartesian_positions_angstrom": [[-0.36, 4.065, -15.692], [-3.21, 3.357, -15.638], [-9.886, 9.975, -15.59], [-4.544, 8.682, -15.52], [-7.033, 10.809, -15.527], [-5.67, 5.478, -15.505], [-2.432, 6.433, -14.089], [-1.185, 1.027, -14.03], [-7.792, 7.733, -14.021], [0.204, 5.672, -13.59], [0.849, 3.033, -13.452], [-5.109, 7.12, -13.264], [-10.53, 8.451, -13.254], [-5.83, 9.731, -13.194], [-4.406, 4.334, -13.26], [-1.544, 3.966, -12.396], [-7.111, 5.014, -12.174], [-8.556, 10.476, -12.181], [0.309, 1.801, -11.334], [-0.112, 6.425, -11.314], [-4.137, 5.928, -11.256], [-6.401, 8.4, -11.096], [-9.155, 7.328, -11.088], [-1.952, 2.136, -10.058], [-2.066, 5.993, -9.887], [2.132, 2.254, -9.774], [-6.019, 5.684, -9.727], [-6.056, 7.908, -8.652], [-9.993, 8.108, -8.594], [-1.979, 4.012, -8.465], [1.993, 4.238, -8.469], [-2.021, 7.818, -8.291], [-8.015, 8.001, -7.168], [-12.023, 8.047, -7.114], [-4.097, 8.001, -7.082], [0.002, 4.045, -7.05], [-3.962, 3.979, -7.016], [0.022, 2.016, -5.674], [-8.034, 6.021, -5.692], [-8.015, 10.017, -5.718], [0.01, 6.008, -5.616], [-4.031, 6.009, -5.654], [-6.015, 10.024, -4.253], [-2.005, 6.015, -4.253], [-6.015, 6.015, -4.253], [2.005, 2.005, -4.253], [-2.005, 2.005, -4.253], [-10.024, 8.019, -2.835], [-6.015, 4.01, -2.835], [-6.015, 8.019, -2.835], [2.005, 4.01, -2.835], [-2.005, 4.01, -2.835], [-4.01, 8.019, -1.418], [0.0, 4.01, -1.418], [-4.01, 4.01, -1.418], [-8.019, 8.019, -1.418], [0.0, 0.0, -1.418], [-8.019, 6.015, 0.0], [0.0, 6.015, 0.0], [-4.01, 6.015, 0.0], [-8.019, 10.024, 0.0], [0.0, 2.005, 0.0], [-2.005, 6.015, 1.418], [2.005, 2.005, 1.418], [-2.005, 2.005, 1.418], [-6.015, 6.015, 1.418], [-6.015, 10.024, 1.418], [-2.005, 8.019, 2.835], [2.005, 4.01, 2.835], [-2.005, 4.01, 2.835], [-6.015, 8.019, 2.835], [-10.024, 8.019, 2.835], [0.0, 4.01, 4.253], [-8.019, 8.019, 4.253], [0.0, 0.0, 4.253], [-4.01, 4.01, 4.253], [-4.01, 8.019, 4.253], [0.023, 6.017, 5.678], [-8.038, 10.017, 5.716], [-0.007, 2.0, 5.616], [-4.055, 6.027, 5.641], [-7.987, 6.019, 5.672], [-2.055, 6.033, 7.006], [-1.931, 1.982, 7.088], [1.905, 2.019, 7.103], [-5.962, 9.992, 7.089], [-6.003, 6.058, 7.143], [-1.979, 4.043, 8.411], [-10.08, 7.994, 8.48], [-5.989, 4.007, 8.463], [1.919, 4.019, 8.577], [-5.939, 8.037, 8.637], [-8.072, 11.188, 9.649], [-0.106, 5.014, 9.7], [-8.078, 8.708, 9.69], [-3.944, 3.574, 9.8], [-3.851, 7.939, 10.055], [-3.822, 5.688, 11.626], [-6.714, 5.448, 12.156], [-0.913, 4.233, 12.258], [-2.03, 1.348, 12.288], [-8.714, 7.963, 12.266], [-7.614, 11.314, 12.318], [-5.637, 8.734, 13.385], [1.192, 2.201, 13.414], [-4.354, 3.235, 13.464], [-2.288, 5.437, 14.404], [-8.207, 9.546, 14.508], [-7.606, 6.819, 14.527], [-1.533, 2.816, 14.602], [-2.942, 8.185, 14.532], [3.159, 4.228, 14.584], [-4.944, 6.159, 15.12], [-10.208, 7.527, 15.31], [0.471, 4.799, 15.308], [-4.167, 9.249, 16.76], [-2.833, 3.929, 16.747], [2.558, 2.572, 16.789], [-7.009, 8.447, 16.772], [-1.678, 7.081, 16.727], [-0.298, 1.769, 16.816], [-4.928, 6.148, 18.097], [0.444, 4.86, 18.218], [-10.248, 7.513, 18.231], [-7.589, 6.866, 19.034], [-2.238, 5.495, 19.0], [3.118, 4.181, 19.092], [-2.909, 8.171, 19.024], [-1.582, 2.839, 19.076], [-8.249, 9.531, 19.096], [-5.593, 8.861, 19.909], [-4.248, 3.494, 19.919], [1.109, 2.168, 19.956]]}}], "notes_on_the_results": {"notes": ["the search could add or remove atoms at the chemical potentials given, as if from a reservoir, and the interface energy includes what that gained; had the two crystals been their only source, with pure elements left over, the same cells would give 1.00 J/m², or less if those elements reacted in turn", "the calculated gap is 0.2 to 0.4 eV narrower than the measured one"]}, "run_times": ["structure search with the learned potential PET-MAD, 3 runs (121 to 133 atoms): 718 to 899 s each on 16 vCPUs (AMD EPYC, Intel Xeon).", "r²SCAN relaxation in our DFT code, 2 runs (131 to 133 atoms): 171 to 237 s each on 16 vCPUs (AMD EPYC, Intel Xeon).", "r²SCAN single point in our DFT code (131 atoms): 346 s on 60 vCPUs (AMD EPYC).", "r²SCAN single point in our DFT code (133 atoms): 171 s on 16 vCPUs (AMD EPYC)."]}